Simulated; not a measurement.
{"material": "amorphous Al₅₄Na₂₅P₁₁Si₁₀ oxide", "nominal_atomic_percent": {"Al": 22.41, "Na": 10.37, "O": 58.51, "P": 4.56, "Si": 4.15}, "how_its_cells_were_made": "The learned potential PET-MAD-S 1.6 cooled 6 melts of about 102 atoms (starting temperature 3300 to 3700 K) at 73 to 82 K/ps, with its pressure corrected to DFT's, to 45% of their starting temperature, and then to 300 K in a few ps. VASP, in r²SCAN+rVV10 without spin, then relaxed each glass's atoms and volume at 0 K. Springs kept the hot anions from pairing. So fast a quench leaves more disorder than a real glass has, and the composition may really crystallise or unmix.", "cell": "Number 4 of 6. One cell's values scatter about the glass's.", "atoms_in_the_cell": {"Al": 23, "Na": 10, "O": 60, "P": 5, "Si": 4}, "structure": {"method": "A learned potential's quench, last relaxed in r²SCAN+rVV10 by our DFT code.", "cubic_cell_side_angstrom": 11.028, "positions_angstrom": {"Al": [[3.22, 9.0, 0.47], [10.99, 0.09, 8.59], [1.43, 2.51, 1.56], [3.59, 0.1, 5.62], [8.16, 7.55, 10.9], [9.91, 1.59, 3.51], [7.11, 6.84, 3.02], [4.24, 2.02, 8.03], [8.14, 5.51, 5.51], [4.18, 7.31, 8.9], [7.31, 2.13, 8.58], [5.03, 10.67, 1.67], [10.31, 6.57, 3.54], [1.56, 3.31, 7.12], [0.07, 2.47, 10.03], [7.64, 2.62, 5.31], [4.82, 9.72, 7.42], [5.32, 4.71, 4.34], [0.01, 6.01, 6.45], [3.37, 5.08, 6.83], [1.31, 5.35, 1.59], [9.93, 3.88, 1.56], [6.17, 9.43, 4.69]], "Na": [[3.87, 3.98, 10.38], [9.84, 2.94, 6.98], [3.94, 7.55, 3.8], [5.3, 6.46, 0.85], [8.99, 0.07, 0.44], [6.12, 4.92, 8.4], [6.22, 3.31, 1.93], [8.45, 10.68, 6.99], [10.51, 5.57, 9.74], [1.52, 8.84, 7.23]], "O": [[4.58, 9.72, 5.44], [0.58, 3.05, 8.48], [7.53, 7.4, 1.45], [4.04, 1.3, 4.54], [0.72, 6.55, 0.39], [1.39, 1.6, 0.04], [6.18, 10.46, 3.03], [7.07, 6.47, 6.57], [7.48, 9.18, 10.32], [3.79, 7.66, 10.54], [7.59, 10.48, 4.98], [8.68, 0.58, 2.72], [3.42, 1.87, 9.56], [10.66, 7.88, 2.3], [1.14, 2.27, 5.75], [8.42, 7.99, 7.93], [0.14, 6.9, 4.98], [8.59, 6.28, 3.95], [6.44, 8.94, 6.86], [10.79, 5.13, 2.51], [6.07, 7.28, 8.69], [1.64, 11.0, 9.01], [1.52, 5.04, 6.69], [3.65, 8.49, 7.74], [8.26, 3.96, 1.16], [10.13, 1.07, 9.71], [6.75, 1.81, 4.05], [1.85, 10.85, 5.81], [5.93, 5.54, 2.93], [4.6, 1.36, 2.06], [8.09, 3.35, 9.57], [2.35, 1.91, 2.92], [1.46, 8.94, 0.88], [6.29, 7.86, 4.12], [3.31, 3.26, 7.14], [9.75, 7.93, 10.2], [4.39, 3.44, 3.43], [9.55, 5.09, 6.42], [10.92, 7.03, 7.93], [9.25, 2.69, 4.64], [10.82, 3.81, 0.06], [10.41, 9.56, 8.2], [5.4, 10.0, 9.12], [3.87, 5.68, 8.38], [6.89, 4.25, 5.22], [6.0, 4.48, 10.9], [7.88, 1.97, 6.93], [4.21, 5.48, 5.4], [6.14, 10.99, 0.31], [2.28, 4.01, 1.26], [4.2, 9.16, 1.89], [8.16, 5.88, 10.25], [11.01, 0.51, 4.37], [3.32, 10.71, 0.03], [5.72, 2.72, 8.37], [7.42, 0.43, 9.26], [10.76, 2.41, 2.21], [10.75, 0.63, 6.87], [4.23, 0.43, 7.22], [1.95, 6.88, 2.36]], "P": [[6.98, 7.65, 7.52], [0.9, 7.67, 1.46], [6.58, 10.38, 10.0], [3.84, 2.03, 3.23], [0.67, 0.81, 5.68]], "Si": [[7.36, 0.37, 3.64], [9.93, 8.1, 8.63], [7.6, 4.42, 10.73], [2.5, 0.71, 10.16]]}}, "density": {"method": "The volume that VASP's r²SCAN+rVV10 gave after the learned potential's quench.", "known_error": "It was 4% from the measured density (root mean square) in 45 oxide glasses and dense films.", "g_per_cm3": 2.57}, "thermal_conductivity": {"method": "Calculated by the harmonic theory of Allen and Feldman, in r²SCAN+rVV10 without spin, by our plane-wave PAW DFT code. That relaxed the cell's atoms again at its volume, to 0.003 eV/Å, and found its force constants by perturbation theory, at 500 eV and Γ. They were interpolated to 4×4×4 wavevectors, with the long-ranged forces of the Born charges. A mode's diffusivity sums its couplings to the others by the heat flux, and we gave that sum's delta function a Gaussian's standard deviation of 1.3 meV, which is four spacings of the lower half of the modes. The modes have Bose–Einstein statistics, and the structure is frozen at every temperature. Anharmonicity, the long free paths of sound waves, any electrons' heat and a film's interfaces are left out.", "known_error": "It usually reads low, and it failed its check on films. For about 55 bulk oxide glasses at room temperature, it gave a median 0.8 of the measured value, and 0.65 to 1.1 for eight in ten. About a quarter of those were measured as diffusivities, which we multiplied by our own heat capacities. For 19 oxide and nitride films the median was 0.8 too, but that range was 0.5 to 1.6, and it predicted the changes between one laboratory's films no better than assuming none. In–Zn and In–Ga–Zn oxides read 0.45 to 0.75, and no oxide of Hf or Zr could be checked. Other temperatures are nearly unchecked, and the cold values can be much lower still, as Si₃N₄'s was at 100 K.", "cautions": ["Some of these results are doubtful; see the notes after them."], "at_300_k_w_per_m_k": 0.955, "along_x_y_and_z_at_300_k_w_per_m_k": [0.936, 0.973, 0.955], "by_temperature_w_per_m_k": {"100 K": 0.479, "150 K": 0.669, "200 K": 0.798, "250 K": 0.889, "300 K": 0.955, "400 K": 1.04, "500 K": 1.09, "600 K": 1.12}, "notes_on_the_results": {"cautions": ["In this cell, some interpolated modes away from Γ are imaginary, and are left out."]}}, "dielectric_response": {"method": "Perturbation theory in r²SCAN+rVV10 by our DFT code, on a shifted 2×2×2 mesh, with the ions' part from the harmonic modes at Γ. One soft mode can dominate that part in a cell.", "known_error": "These weren't themselves checked against measurements. In 356 oxide cells both constants were a median 2% above those of a method in VASP, whose static constant erred by about 25% against measured oxides. That one was 1.6 to 1.8 times too high for five of nine films with much La or Zr, and only 0.4 to 0.6 of the four highest measured constants, those of Nb₂O₅, SrTa₂O₆, LaLuO₃ and a bismuth borate.", "electronic_dielectric_constant": 2.37, "static_dielectric_constant": 7.21, "mean_born_charges_e": {"Al": 2.58, "Na": 1.08, "O": -1.65, "P": 3.41, "Si": 2.98}}, "run_times": ["r²SCAN+rVV10 relaxation, perturbation theory with a field and Allen–Feldman sums in our DFT code (102 atoms): 497 s on 16 vCPUs (AMD EPYC)."]}